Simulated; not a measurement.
{"material": "amorphous SiO₂/largely crystalline HfO₂ with an oxide layer of 50% Ce and 50% Nb", "family": "dipole layers between amorphous silica and largely crystalline hafnia", "design": {"dopant": "Nb", "codopant": "Ce", "share": 50}, "added_cations_1e14_per_cm2": {"Ce": 3.63, "Nb": 3.63}, "method": "Learned potentials made this structure. NEP89 quenched the two films, and PET-MAD relaxed them, and then, with every mass set to 25 u, melted the middle of the stack at 5000 K, held it at 3200 K for 4.5 ps, cooled it to 1400 K in 9 ps and then to 100 K, and relaxed it. r²SCAN at 500 eV (PAW, Γ point, dipole correction) then relaxed it for up to 12 steps, towards 0.12 eV/Å. Atoms tagged 0 stayed where the potentials put them, and those tagged 2 moved as one body. The undoped stacks' and crystalline oxides' values were calculated beforehand in the DFT code, with the same PAW files. A threshold shift is the vacuum step of a blank, which is the same stack with a layer of HfO₂, less this stack's.", "check_against_measurements": "This method missed its check: for six elements, differences between mean shifts were 0.32 V off, where 0.25 was allowed and predicting no change gives 0.44. That supports a large change's direction, and not its size. The other quantities are unchecked. No measured shift was compared for Ce. No measured shift was compared for Nb.", "limits": "There is no silicon channel, gate metal or fixed charge, and the layer was put at the interface by hand. The potentials have no explicit long-range electrostatics. PET-MAD's energies favour large dipoles more than r²SCAN's do, so it probably exaggerates differences between layers. The slab's free faces can set its gap. The melt's height is fixed by an assumed volume for each oxide, which the added thickness mostly repeats.", "note": "This is one small glass. Its step scatters from glass to glass by 0.6 to 1.2 V, depending on the layer, so only the mean of many is a prediction. A state's shares are as the DFT code divides it among the atoms, and another division would give other shares.", "zero_of_the_shifts": "The blank only adds HfO₂ to HfO₂, which should shift nothing, yet its vacuum step lies 0.26 ± 0.05 V from that of the stack with no layer, for an unknown cause. So the zero of these shifts is unsure by about that much, and those from the blank were mostly more negative than the measured ones.", "threshold_shift_of_all_cells_V": {"mean": -0.477, "standard_error": 0.052, "cells": 123, "mean_from_the_stack_with_no_layer": -0.204}, "r2SCAN": {"vacuum_step_hafnia_less_silica_eV": -0.51, "slab_gap_eV": 0.811, "highest_filled_state_shares": {"O": 0.96, "Si": 0.0, "Hf": 0.04, "Ce": 0.0, "Nb": 0.0}, "lowest_empty_state_shares": {"O": 0.05, "Si": 0.0, "Hf": 0.0, "Ce": 0.95, "Nb": 0.0}, "threshold_shift_V": -0.488, "largest_force_left_eV_per_angstrom": 0.258, "dopants": {"Ce": {"effective_coordination_number": 5.51, "oxygen_bond_angstrom": 2.247, "share_of_its_oxygens_on_Si": 0.39, "share_of_its_oxygens_on_Hf": 0.28}, "Nb": {"effective_coordination_number": 4.94, "oxygen_bond_angstrom": 1.939, "share_of_its_oxygens_on_Si": 0.28, "share_of_its_oxygens_on_Hf": 0.33}}, "Si_O_Si_bridges": 42, "oxygens_on_one_Si": 12, "O_O_bonds": 0}, "structure_from_the_learned_potentials": {"cell_angstrom": [10.5, 10.5, 30.0], "elements": "O O Si Si Si Si O Si O O O Si O O O O O O O O Si Si Si Si O O O O O O O Si O O O O O O Si O Si O O O Si Si Si Si O O Si Si Si O O O Si O O O O O O Si Si Si O O O O O O Hf O O O Hf O Hf O O Hf Hf O Hf O O O O Hf O Hf Hf O O O O O O O O O O O O O O O O Hf O O Hf Hf O Hf O O O O Hf Hf Hf O Hf Hf Hf Hf O O O O O O Hf O O O O Hf Hf O O Hf O O Ce O O Nb Nb O O Ce Nb O O O O O O Ce Nb Ce O O O O O O", "tags": "01000011111001110101001001000010001001101101101111101111101100010011000011211122222122212221112211222121211111121222211212121221121122211211212111111111111111111111111111", "positions_angstrom": [[1.488, 1.186, 7.079], [3.656, 1.423, 10.067], [5.208, 3.607, 6.423], [2.001, 6.512, 8.644], [0.108, 1.765, 7.774], [2.524, 10.424, 6.853], [8.692, 2.634, 11.051], [1.038, 2.46, 12.843], [5.076, 2.298, 12.011], [5.204, 4.401, 15.518], [0.148, 3.792, 13.078], [10.142, 4.735, 8.074], [2.964, 9.984, 8.372], [8.874, 7.788, 10.258], [4.274, 9.428, 10.359], [7.836, 10.141, 13.822], [0.076, 7.246, 5.28], [5.84, 8.54, 13.561], [6.92, 10.474, 6.292], [2.277, 8.036, 20.87], [5.449, 0.636, 6.626], [6.545, 5.991, 6.565], [4.258, 5.59, 11.676], [3.738, 6.014, 6.288], [5.057, 3.62, 8.04], [6.749, 4.013, 10.087], [7.717, 6.801, 5.809], [5.443, 2.107, 5.946], [2.614, 6.814, 5.456], [1.752, 9.341, 5.922], [2.463, 7.336, 9.937], [5.653, 4.68, 9.103], [9.348, 0.839, 7.264], [1.266, 7.563, 7.648], [7.082, 9.348, 11.275], [9.539, 5.99, 7.253], [3.376, 6.123, 7.873], [3.237, 0.547, 12.663], [8.274, 4.115, 10.542], [9.103, 8.836, 6.395], [3.471, 8.154, 10.956], [0.16, 1.806, 9.388], [10.342, 3.314, 7.293], [0.2, 1.337, 12.025], [6.621, 5.159, 15.649], [9.23, 7.217, 6.209], [3.58, 1.778, 11.652], [7.254, 8.955, 12.872], [8.395, 8.786, 16.281], [9.153, 4.478, 9.276], [9.794, 1.464, 10.723], [4.172, 0.146, 9.251], [1.626, 6.86, 12.593], [6.566, 6.8, 15.601], [8.473, 5.375, 11.578], [8.315, 7.668, 12.84], [9.064, 6.901, 11.6], [7.96, 9.428, 8.489], [2.336, 2.812, 11.889], [9.191, 0.001, 10.472], [6.523, 4.466, 5.997], [3.907, 4.44, 5.86], [3.986, 0.092, 6.106], [8.222, 9.284, 10.088], [1.427, 7.761, 6.031], [8.323, 10.082, 7.062], [7.605, 4.47, 14.548], [4.46, 4.992, 10.172], [5.176, 6.732, 6.098], [1.083, 5.178, 8.684], [6.45, 5.825, 8.216], [5.37, 0.556, 8.245], [5.983, 4.91, 18.9], [3.989, 5.3, 19.186], [7.606, 4.272, 22.898], [7.118, 4.9, 17.163], [5.606, 9.261, 18.761], [9.359, 5.624, 21.08], [7.607, 8.053, 24.277], [0.612, 6.806, 22.695], [4.107, 4.277, 22.907], [5.857, 5.388, 23.181], [4.105, 8.056, 24.283], [0.537, 8.547, 19.009], [5.857, 0.144, 23.19], [0.607, 4.276, 22.907], [9.356, 1.507, 24.67], [2.772, 2.541, 19.928], [2.356, 1.512, 24.677], [4.106, 2.808, 24.301], [5.857, 1.509, 24.667], [0.465, 7.06, 20.587], [7.545, 7.27, 20.578], [0.353, 3.436, 20.138], [2.357, 9.204, 24.714], [2.357, 3.956, 24.72], [3.794, 8.165, 18.926], [5.639, 9.105, 16.689], [9.353, 3.952, 24.719], [0.61, 9.53, 22.897], [4.099, 1.558, 22.714], [9.294, 8.278, 20.831], [2.355, 6.761, 24.66], [3.62, 2.947, 14.313], [7.605, 1.554, 22.712], [2.354, 3.517, 17.577], [0.895, 0.608, 18.799], [5.982, 5.728, 20.864], [7.236, 1.652, 16.053], [7.399, 2.05, 18.08], [6.052, 6.929, 18.335], [4.095, 6.806, 22.697], [9.474, 9.81, 19.263], [0.609, 8.054, 24.282], [5.859, 9.2, 24.709], [2.357, 0.15, 23.195], [7.607, 9.527, 22.891], [0.764, 4.189, 15.618], [6.504, 0.576, 18.999], [4.105, 9.531, 22.897], [2.319, 9.499, 19.447], [0.607, 2.807, 24.302], [3.683, 2.01, 18.194], [9.358, 6.757, 24.649], [0.874, 1.577, 20.618], [9.357, 5.388, 23.181], [2.356, 5.394, 23.186], [4.048, 6.932, 20.538], [3.929, 0.11, 18.754], [5.86, 3.954, 24.72], [2.763, 1.213, 16.491], [2.236, 0.158, 21.078], [5.855, 6.76, 24.648], [0.608, 1.559, 22.714], [7.607, 2.805, 24.298], [2.325, 5.586, 21.083], [9.613, 0.511, 20.839], [9.356, 9.197, 24.707], [5.095, 0.98, 14.675], [9.359, 4.498, 19.265], [9.358, 0.144, 23.19], [0.595, 5.728, 18.997], [7.605, 6.8, 22.693], [2.123, 4.423, 19.421], [5.769, 8.365, 20.659], [2.41, 8.254, 12.226], [0.609, 2.197, 16.628], [8.335, 6.247, 18.934], [9.942, 0.759, 15.353], [3.266, 0.808, 14.603], [4.868, 8.313, 15.196], [9.178, 6.274, 16.347], [3.353, 9.407, 14.961], [3.064, 4.874, 14.792], [8.314, 0.104, 15.693], [7.753, 8.674, 18.812], [2.662, 5.636, 12.175], [8.802, 0.489, 17.727], [9.417, 3.09, 17.743], [5.399, 3.0, 18.119], [3.875, 6.784, 15.402], [9.859, 5.238, 14.514], [7.779, 7.196, 17.214], [5.819, 2.895, 13.857], [1.462, 1.76, 14.261], [7.521, 3.597, 19.514], [4.972, 4.905, 12.929], [4.649, 7.158, 11.451], [0.148, 6.765, 11.903], [1.322, 6.489, 14.141]]}, "structure_after_r2SCAN": {"cell_angstrom": [10.5, 10.5, 30.0], "elements": "O O Si Si Si Si O Si O O O Si O O O O O O O O Si Si Si Si O O O O O O O Si O O O O O O Si O Si O O O Si Si Si Si O O Si Si Si O O O Si O O O O O O Si Si Si O O O O O O Hf O O O Hf O Hf O O Hf Hf O Hf O O O O Hf O Hf Hf O O O O O O O O O O O O O O O O Hf O O Hf Hf O Hf O O O O Hf Hf Hf O Hf Hf Hf Hf O O O O O O Hf O O O O Hf Hf O O Hf O O Ce O O Nb Nb O O Ce Nb O O O O O O Ce Nb Ce O O O O O O", "tags": "01000011111001110101001001000010001001101101101111101111101100010011000011211122222122212221112211222121211111121222211212121221121122211211212111111111111111111111111111", "positions_angstrom": [[1.488, 1.186, 7.079], [3.668, 1.448, 10.026], [5.208, 3.607, 6.423], [2.001, 6.512, 8.644], [0.108, 1.765, 7.774], [2.524, 10.424, 6.853], [8.763, 2.694, 11.098], [1.221, 2.39, 12.888], [5.188, 2.514, 11.817], [5.66, 4.584, 15.441], [0.337, 3.708, 13.202], [10.142, 4.735, 8.074], [2.964, 9.984, 8.372], [9.108, 7.855, 10.313], [4.281, 9.468, 10.367], [7.911, 10.162, 13.792], [0.076, 7.246, 5.28], [5.952, 8.5, 13.528], [6.92, 10.474, 6.292], [3.1, 8.379, 20.712], [5.449, 0.636, 6.626], [6.545, 5.991, 6.565], [4.338, 5.659, 11.596], [3.738, 6.014, 6.288], [5.057, 3.62, 8.04], [6.775, 4.081, 10.126], [7.717, 6.801, 5.809], [5.443, 2.107, 5.946], [2.614, 6.814, 5.456], [1.752, 9.341, 5.922], [2.44, 7.379, 9.924], [5.653, 4.68, 9.103], [9.348, 0.839, 7.264], [1.266, 7.563, 7.648], [7.164, 9.31, 11.247], [9.539, 5.99, 7.253], [3.376, 6.123, 7.873], [3.614, 0.642, 12.662], [8.317, 4.158, 10.54], [9.103, 8.836, 6.395], [3.489, 8.177, 10.919], [0.185, 1.835, 9.389], [10.342, 3.314, 7.293], [0.311, 1.347, 12.028], [7.078, 5.328, 15.571], [9.23, 7.217, 6.209], [3.734, 1.86, 11.586], [7.357, 8.956, 12.844], [9.078, 8.958, 16.108], [9.128, 4.456, 9.231], [9.86, 1.506, 10.752], [4.172, 0.146, 9.251], [1.816, 6.831, 12.674], [7.087, 6.972, 15.51], [8.598, 5.425, 11.536], [8.433, 7.705, 12.849], [9.218, 6.932, 11.655], [7.96, 9.428, 8.489], [2.45, 2.803, 11.891], [9.213, 0.066, 10.474], [6.523, 4.466, 5.997], [3.907, 4.44, 5.86], [3.986, 0.092, 6.106], [8.321, 9.293, 10.08], [1.427, 7.761, 6.031], [8.323, 10.082, 7.062], [8.016, 4.635, 14.439], [4.443, 4.979, 10.129], [5.176, 6.732, 6.098], [1.083, 5.178, 8.684], [6.45, 5.825, 8.216], [5.37, 0.556, 8.245], [6.783, 5.146, 18.876], [4.81, 5.6, 19.15], [8.428, 4.601, 22.74], [7.689, 5.077, 17.036], [6.415, 9.561, 18.67], [10.182, 5.935, 20.9], [8.429, 8.382, 24.119], [1.433, 7.135, 22.538], [4.928, 4.607, 22.75], [6.679, 5.717, 23.024], [4.927, 8.385, 24.125], [1.353, 8.839, 18.866], [6.679, 0.473, 23.032], [1.429, 4.606, 22.75], [10.178, 1.836, 24.512], [3.467, 2.83, 19.608], [3.178, 1.841, 24.519], [4.928, 3.137, 24.143], [6.679, 1.838, 24.51], [1.302, 7.362, 20.435], [8.35, 7.549, 20.47], [1.139, 3.733, 19.936], [3.179, 9.533, 24.556], [3.178, 4.285, 24.563], [4.6, 8.5, 18.778], [6.483, 9.348, 16.57], [10.175, 4.281, 24.561], [1.431, 9.86, 22.74], [4.921, 1.888, 22.556], [10.103, 8.561, 20.664], [3.177, 7.09, 24.503], [3.888, 3.171, 14.251], [8.427, 1.883, 22.554], [3.43, 4.148, 17.334], [1.577, 0.873, 18.645], [6.794, 6.044, 20.78], [7.501, 1.588, 16.32], [8.11, 2.233, 18.17], [6.738, 7.203, 18.212], [4.916, 7.136, 22.539], [10.252, 10.058, 19.147], [1.43, 8.383, 24.124], [6.681, 9.529, 24.551], [3.179, 0.479, 23.037], [8.429, 9.856, 22.733], [1.26, 4.095, 15.696], [7.456, 0.735, 19.206], [4.927, 9.86, 22.74], [3.126, 9.826, 19.284], [1.428, 3.136, 24.144], [4.429, 2.331, 17.965], [10.18, 7.086, 24.491], [1.626, 1.879, 20.474], [10.178, 5.717, 23.023], [3.178, 5.723, 23.028], [4.868, 7.26, 20.405], [4.776, 0.455, 18.543], [6.682, 4.283, 24.562], [3.23, 1.568, 16.43], [3.044, 0.511, 20.884], [6.677, 7.089, 24.49], [1.43, 1.888, 22.557], [8.428, 3.134, 24.14], [3.071, 5.917, 20.905], [10.397, 0.803, 20.696], [10.177, 9.526, 24.549], [5.568, 1.334, 14.5], [10.123, 4.787, 19.128], [10.18, 0.473, 23.033], [1.363, 6.033, 18.802], [8.427, 7.13, 22.536], [2.909, 4.769, 19.236], [6.571, 8.643, 20.522], [2.507, 8.256, 12.252], [0.906, 2.022, 16.531], [8.937, 6.424, 18.812], [9.946, 1.228, 15.031], [3.752, 1.032, 14.562], [5.344, 8.428, 15.33], [9.776, 6.417, 16.31], [3.953, 9.7, 15.171], [3.377, 4.962, 15.272], [8.554, 0.22, 15.568], [8.534, 8.884, 18.64], [2.771, 5.642, 12.083], [9.61, 0.7, 17.535], [10.014, 3.281, 17.649], [6.19, 3.199, 18.211], [4.309, 6.988, 15.72], [10.264, 5.204, 14.606], [8.369, 7.441, 17.091], [6.068, 3.253, 13.561], [1.788, 1.653, 14.243], [8.324, 3.864, 19.499], [5.259, 5.128, 12.784], [4.717, 7.207, 11.3], [0.257, 6.715, 12.153], [1.71, 6.456, 14.246]]}, "run_times": ["melt and quench of 2 cells with the learned potential PET-MAD, 64 runs (170 atoms): 2,594 to 6,460 s each on 4 vCPUs (AMD EPYC, Intel Xeon).", "r²SCAN relaxation, 128 runs (170 atoms): 470 to 13,228 s each on 16 vCPUs (AMD EPYC, Intel Xeon).", "HSE06 single point, 4 runs (170 atoms): 803 to 1,091 s each on 16 vCPUs (AMD EPYC)."]}